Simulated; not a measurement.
{"formula": "Mn5O8", "space_group": "C2/m", "property": "shifts of the vibrations at Γ with pressure", "method": {"name": "harmonic modes at Γ, from force constants by displacements in r²SCAN+U, in cells with 2% less and more volume, with the shape and atoms relaxed, in the same magnetic order", "program": "The DFT code, with our own scripts for the modes and their slopes", "known_error": "We haven't tested a magnet's slopes against measurement, but in 14 insulators without moments, half of 62 measured slopes, all under 10 cm⁻¹ per GPa, were met within 0.4."}, "notes": ["A Grüneisen parameter is −d ln ν/d ln V, and a slope is that times the frequency over the bulk modulus, both at zero pressure and 0 K.", "Polar modes are taken at their transverse frequencies.", "In our tests, two codes' Grüneisen parameters differed by up to 0.15 for lines above 170 cm⁻¹, and mostly by up to 0.4 for those from 90 to 150, and none under 90 was compared.", "The cell's angles change too, so the axes' changes needn't add up to the volume's.", "The remaining notes are on the crystal's structure and ground state.", "In our tests on oxides, the gap in r²SCAN with a U missed measured ones by 0.5 eV on average, and was about as often too wide as too narrow.", "r²SCAN+U can choose the wrong magnetic order, or give one to a crystal that really has none."], "caution": "Some of these results are doubtful; see the notes after them.", "values": {"highest_mode_slope_cm-1_per_GPa": 3.9, "highest_mode_gruneisen_parameter": 0.86, "least_gruneisen_parameter_of_modes_from_50_cm-1": 0.58, "modes": [{"frequency_cm-1": 175, "symmetry": "Ag", "allowed_in": "Raman", "gruneisen_parameter": 3.36, "slope_cm-1_per_GPa": 3.8, "kinetic_energy_and_motion": "Mn 98%"}, {"frequency_cm-1": 177, "symmetry": "Bg", "allowed_in": "Raman", "gruneisen_parameter": 0.59, "slope_cm-1_per_GPa": 0.7, "kinetic_energy_and_motion": "Mn 94%"}, {"frequency_cm-1": 182, "symmetry": "Au", "allowed_in": "infrared", "gruneisen_parameter": 1.35, "slope_cm-1_per_GPa": 1.6, "kinetic_energy_and_motion": "Mn 90%"}, {"frequency_cm-1": 197, "symmetry": "Bu", "allowed_in": "infrared", "gruneisen_parameter": 2.76, "slope_cm-1_per_GPa": 3.5, "kinetic_energy_and_motion": "Mn 88%"}, {"frequency_cm-1": 197, "symmetry": "Ag", "allowed_in": "Raman", "gruneisen_parameter": 1.21, "slope_cm-1_per_GPa": 1.5, "kinetic_energy_and_motion": "Mn 95%"}, {"frequency_cm-1": 224, "symmetry": "Bu", "allowed_in": "infrared", "gruneisen_parameter": 0.91, "slope_cm-1_per_GPa": 1.3, "kinetic_energy_and_motion": "Mn 71%, O 29%"}, {"frequency_cm-1": 234, "symmetry": "Bg", "allowed_in": "Raman", "gruneisen_parameter": 0.91, "slope_cm-1_per_GPa": 1.4, "kinetic_energy_and_motion": "O 59%, Mn 41%"}, {"frequency_cm-1": 243, "symmetry": "Bu", "allowed_in": "infrared", "gruneisen_parameter": 1.27, "slope_cm-1_per_GPa": 2.0, "kinetic_energy_and_motion": "Mn 78%, O 22%"}, {"frequency_cm-1": 277, "symmetry": "Ag", "allowed_in": "Raman", "gruneisen_parameter": 0.61, "slope_cm-1_per_GPa": 1.1, "kinetic_energy_and_motion": "O 94%"}, {"frequency_cm-1": 297, "symmetry": "Au", "allowed_in": "infrared", "gruneisen_parameter": 0.89, "slope_cm-1_per_GPa": 1.7, "kinetic_energy_and_motion": "Mn 79%, O 21%"}, {"frequency_cm-1": 302, "symmetry": "Bg", "allowed_in": "Raman", "gruneisen_parameter": 0.58, "slope_cm-1_per_GPa": 1.1, "kinetic_energy_and_motion": "Mn 72%, O 28%"}, {"frequency_cm-1": 316, "symmetry": "Bg", "allowed_in": "Raman", "gruneisen_parameter": 0.65, "slope_cm-1_per_GPa": 1.3, "kinetic_energy_and_motion": "Mn 54%, O 46%"}, {"frequency_cm-1": 335, "symmetry": "Bu", "allowed_in": "infrared", "gruneisen_parameter": 0.89, "slope_cm-1_per_GPa": 1.9, "kinetic_energy_and_motion": "O 69%, Mn 31%"}, {"frequency_cm-1": 347, "symmetry": "Au", "allowed_in": "infrared", "gruneisen_parameter": 0.7, "slope_cm-1_per_GPa": 1.6, "kinetic_energy_and_motion": "O 93%"}, {"frequency_cm-1": 387, "symmetry": "Bu", "allowed_in": "infrared", "gruneisen_parameter": 0.63, "slope_cm-1_per_GPa": 1.6, "kinetic_energy_and_motion": "O 75%, Mn 25%"}, {"frequency_cm-1": 421, "symmetry": "Ag", "allowed_in": "Raman", "gruneisen_parameter": 0.82, "slope_cm-1_per_GPa": 2.2, "kinetic_energy_and_motion": "O 72%, Mn 28%"}, {"frequency_cm-1": 434, "symmetry": "Bg", "allowed_in": "Raman", "gruneisen_parameter": 0.88, "slope_cm-1_per_GPa": 2.5, "kinetic_energy_and_motion": "O 96%; stretches Mn–O"}, {"frequency_cm-1": 437, "symmetry": "Au", "allowed_in": "infrared", "gruneisen_parameter": 0.98, "slope_cm-1_per_GPa": 2.8, "kinetic_energy_and_motion": "O 78%, Mn 22%; stretches Mn–O"}, {"frequency_cm-1": 441, "symmetry": "Bu", "allowed_in": "infrared", "gruneisen_parameter": 0.74, "slope_cm-1_per_GPa": 2.1, "kinetic_energy_and_motion": "Mn 73%, O 27%"}, {"frequency_cm-1": 444, "symmetry": "Ag", "allowed_in": "Raman", "gruneisen_parameter": 0.81, "slope_cm-1_per_GPa": 2.3, "kinetic_energy_and_motion": "O 56%, Mn 44%"}, {"frequency_cm-1": 469, "symmetry": "Bu", "allowed_in": "infrared", "gruneisen_parameter": 1.03, "slope_cm-1_per_GPa": 3.1, "kinetic_energy_and_motion": "O 80%, Mn 20%; stretches Mn–O"}, {"frequency_cm-1": 492, "symmetry": "Bg", "allowed_in": "Raman", "gruneisen_parameter": 1.42, "slope_cm-1_per_GPa": 4.5, "kinetic_energy_and_motion": "O 81%, Mn 19%; stretches Mn–O"}, {"frequency_cm-1": 499, "symmetry": "Au", "allowed_in": "infrared", "gruneisen_parameter": 1.33, "slope_cm-1_per_GPa": 4.3, "kinetic_energy_and_motion": "O 83%, Mn 17%; stretches Mn–O"}, {"frequency_cm-1": 503, "symmetry": "Ag", "allowed_in": "Raman", "gruneisen_parameter": 0.81, "slope_cm-1_per_GPa": 2.6, "kinetic_energy_and_motion": "O 96%; stretches Mn–O"}, {"frequency_cm-1": 515, "symmetry": "Bg", "allowed_in": "Raman", "gruneisen_parameter": 1.09, "slope_cm-1_per_GPa": 3.6, "kinetic_energy_and_motion": "O 92%; stretches Mn–O"}, {"frequency_cm-1": 517, "symmetry": "Bu", "allowed_in": "infrared", "gruneisen_parameter": 1.13, "slope_cm-1_per_GPa": 3.8, "kinetic_energy_and_motion": "O 94%; stretches Mn–O"}, {"frequency_cm-1": 533, "symmetry": "Ag", "allowed_in": "Raman", "gruneisen_parameter": 0.87, "slope_cm-1_per_GPa": 3.0, "kinetic_energy_and_motion": "O 91%"}, {"frequency_cm-1": 562, "symmetry": "Au", "allowed_in": "infrared", "gruneisen_parameter": 1.42, "slope_cm-1_per_GPa": 5.2, "kinetic_energy_and_motion": "O 88%; stretches Mn–O"}, {"frequency_cm-1": 569, "symmetry": "Bu", "allowed_in": "infrared", "gruneisen_parameter": 1.0, "slope_cm-1_per_GPa": 3.7, "kinetic_energy_and_motion": "O 73%, Mn 27%; stretches Mn–O"}, {"frequency_cm-1": 595, "symmetry": "Ag", "allowed_in": "Raman", "gruneisen_parameter": 0.93, "slope_cm-1_per_GPa": 3.6, "kinetic_energy_and_motion": "O 89%; stretches Mn–O"}, {"frequency_cm-1": 600, "symmetry": "Bg", "allowed_in": "Raman", "gruneisen_parameter": 1.36, "slope_cm-1_per_GPa": 5.3, "kinetic_energy_and_motion": "O 91%; stretches Mn–O"}, {"frequency_cm-1": 612, "symmetry": "Bu", "allowed_in": "infrared", "gruneisen_parameter": 1.25, "slope_cm-1_per_GPa": 4.9, "kinetic_energy_and_motion": "O 83%, Mn 17%; stretches Mn–O"}, {"frequency_cm-1": 620, "symmetry": "Au", "allowed_in": "infrared", "gruneisen_parameter": 0.96, "slope_cm-1_per_GPa": 3.8, "kinetic_energy_and_motion": "O 95%; stretches Mn–O"}, {"frequency_cm-1": 643, "symmetry": "Ag", "allowed_in": "Raman", "gruneisen_parameter": 1.12, "slope_cm-1_per_GPa": 4.7, "kinetic_energy_and_motion": "O 99%; stretches Mn–O"}, {"frequency_cm-1": 653, "symmetry": "Bu", "allowed_in": "infrared", "gruneisen_parameter": 0.93, "slope_cm-1_per_GPa": 3.9, "kinetic_energy_and_motion": "O 72%, Mn 28%; stretches Mn–O"}, {"frequency_cm-1": 694, "symmetry": "Ag", "allowed_in": "Raman", "gruneisen_parameter": 0.86, "slope_cm-1_per_GPa": 3.9, "kinetic_energy_and_motion": "O 94%; stretches Mn–O"}], "bulk_modulus_GPa": 155, "percent_change_of_axes_for_1_percent_of_volume": {"a": 0.33, "b": 0.29, "c": 0.28}}, "structure": {"cell": {"a": 10.358, "b": 5.731, "c": 4.876, "beta": 109.28}, "sites": [["Mn", "2a", 0, 0, 0], ["Mn", "4h", 0, 0.2595, 0.5], ["Mn", "4i", 0.2809, 0, 0.8439], ["O", "4i", 0.1026, 0, 0.4073], ["O", "4i", 0.3944, 0, 0.5643], ["O", "8j", 0.1097, 0.2252, 0.8942]], "relaxed_in": "r²SCAN+U (U = 1.7 eV on Mn)", "starting_structure": "a measured one from the Crystallography Open Database"}, "ground_state": {"method": "r²SCAN+U", "program": "dft", "energy_above_hull_meV_per_atom": 0, "magnetic_order": "antiferromagnetic", "kind_of_order_is_decided_in_this_method": false}, "notes_on_the_results": {"notes": ["Those differ slightly, which adds to the error of any difference between the runs, and can by itself fail a check.", "A separate calculation of its harmonic spectrum, by frozen waves, found no imaginary mode at its own wavevectors."]}, "run_times": {"this_property": ["r²SCAN+U relaxation in a fixed cell, 7 runs (26 atoms, 144 k-points, spin-polarised): from 29 s (4 steps) to 42 s (5 steps) on 16 vCPUs, summing to 3.9 min.", "r²SCAN+U finite-difference Γ-point phonons with their ground state, 2 runs (26 atoms, 60 k-points, spin-polarised): 4.3 to 16 min each on 16 vCPUs.", "r²SCAN+U finite-difference Γ-point phonons with their ground state (26 atoms, 60 k-points, spin-polarised): 22 min on 16 vCPUs (AMD EPYC).", "Together these used 12 vCPU-hours."]}}